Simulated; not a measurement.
{"formula": "CuAlSeS", "space_group": "I2_12_12_1", "property": "surface energy and band edges", "of": {"face": "(1 0 1)", "terminations": ["S, with Al at 0.57 Å beneath it as cut", "Cu, with Se at 0.54 Å beneath it as cut"]}, "method": {"name": "r²SCAN on a slab, with HSE06 for the band edges that are marked so", "program": "dft", "known_error": "In our tests on ten faces, ionisation energies were on average 0.4 eV off in HSE06 and 0.8 in r²SCAN, and up to 1.1 and 1.7 too low (MgO), and seven faces' affinities 0.3 and 0.4 eV off on average, and up to 0.9 and 1.2; the surface energy is untested."}, "notes": ["The cut breaks 6.1 Cu–S (2.30 Å), 3.0 Al–Se (2.38 Å) and 3.0 Cu–Se (2.43 Å) bonds per nm², for the two new faces together.", "The slab's two sides differ, so its energy and stress are their means, and any pair of numbers is in the order of the terminations.", "The slab is bare and stoichiometric. A learned potential (PET-OMat) chose its cut and starting positions, from which r²SCAN relaxed it, with its middle held. A reconstruction may have been missed.", "The remaining notes are on the crystal's structure and ground state.", "r²SCAN puts Cu's and Ag's filled d levels too high, so such a compound's gap is typically 0.6 to 1.1 eV too narrow, and can close."], "caution": "Some of these results are doubtful; see the notes after them.", "structure": {"cell": {"a": 5.447, "b": 5.436, "c": 10.765}, "sites": [["Cu", "4c", 0, 0.25, 0.1395], ["Al", "4c", 0, 0.25, 0.6297], ["Se", "4b", 0.25, 0.4978, 0], ["S", "4a", 0.2614, 0, 0.25]], "relaxed_in": "r²SCAN", "starting_structure": "a calculated one from the Materials Project", "slab": {"atoms": 40, "thickness_A": 24.3, "surface_cell": {"a": 5.44, "b": 6.62, "gamma": 114.3}}}, "values": {"mean_surface_energy_J_per_m2": 0.51, "ionisation_energy_eV": [5.74, 5.27], "electron_affinity_eV": [3.93, 3.45], "ionisation_energy_hse06_eV": [6.41, 5.96], "electron_affinity_hse06_eV": [3.78, 3.33], "mean_tensile_surface_stress_averaged_over_directions_N_per_m": 0.1, "outer_atoms_move_out_from_slab_middle_A": [{"S": -0.11}, {"Cu": -0.88}]}, "ground_state": {"method": "r²SCAN", "program": "dft", "energy_above_hull_meV_per_atom": 9, "magnetic_order": "none"}, "notes_on_the_results": {"notes": ["Relaxing moves Cu atoms by up to 1.1 Å, so the values are of a face that has rearranged, and may no longer end as it was cut."]}, "run_times": {"this_property": ["The learned potential PET-OMat, first guess at the structure, which DFT may not use (8 atoms): 8 s on 4 vCPUs (Intel Xeon).", "The learned potential PET-OMat, screening and relaxations of candidate slabs, 3 runs (at most 128 atoms): from 26 s (1 face) to 4.4 min (14 faces) on 16 vCPUs (AMD EPYC), summing to 5.7 min.", "r²SCAN single point, 9 runs (16 k-points, cell with vacuum): from 17 s (24 atoms) to 48 s (40 atoms) on 16 vCPUs (AMD EPYC), summing to 4.8 min.", "r²SCAN single point, 6 runs: from 11 s (8 atoms, 80 k-points) to 25 s (24 atoms, 6 k-points, cell with vacuum) on 4 vCPUs (AMD EPYC), summing to 98 s.", "r²SCAN relaxation in a fixed cell, 6 runs (9 k-points, cell with vacuum): from 19 s (24 atoms, 5 steps) to 34 s (40 atoms, 5 steps) on 16 vCPUs (AMD EPYC), summing to 2.7 min.", "r²SCAN single point with band energies, 3 runs (40 atoms, 16 k-points, cell with vacuum): from 49 s (bands at 29 k-points) to 66 s (bands at 20 k-points) on 16 vCPUs (AMD EPYC), summing to 3.0 min.", "r²SCAN single point with band energies, 2 runs (8 atoms, bands at 1 k-point): 9 s (48 k-points) and 11 s (75 k-points) on 4 vCPUs (AMD EPYC).", "HSE06 single point with band energies (8 atoms, 75 k-points, bands at 3 k-points): 23 s on 16 vCPUs (AMD EPYC).", "HSE06 single point, 3 runs (24 atoms, cell with vacuum): from 4.0 min (4 k-points) to 8.4 min (6 k-points) on 16 vCPUs, summing to 17 min.", "Together these used 9.1 vCPU-hours.", "These runs were for 3 cuts of its faces together."]}}